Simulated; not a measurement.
{"formula": "Mo5Re24", "space_group": "I-43m", "property": "relaxed structure and formation energy", "method": {"name": "r²SCAN", "program": "our DFT code", "known_error": "On alloys and other crystals with few anions or none in our tests, it missed measured formation enthalpies by 0.05 eV per atom and volumes by 1.5% on average. Its competing phases and elements may have used any of our builds. Put on one zero, their energies agreed within 0.13 meV per atom in nine of ten, but about one magnetic run in fifty ended in another state."}, "notes": ["A learned potential took the relaxation's first steps, and DFT finished it. No distortion of lower symmetry was looked for, except any that an order of spins or orbitals brings, so the crystal may be unstable against one.", "The values with spin–orbit coupling rest on a further run, with no atom moved. All the others leave it out. In our tests on six compounds, our DFT code and VASP differed by 0.01 eV per atom on average in the coupling's effect on the formation energy.", "The hull is built from a list of measured and predicted phases of these elements, in the same method. Most of those were relaxed by a learned potential and then loosely by DFT, which in a few left the potential's cell as it was.", "In our tests the cohesive energies of 22 transition metals missed by 0.4 eV per atom on average, and a compound carries its elements' errors in proportion.", "The states at the Fermi level are averaged over about 0.1 eV.", "A label such as Mo1 counts that element's sites, in the structure's order.", "The formation energy is relative to bcc Mo and hcp Re.", "Our list of phases has no other structure of this formula, so none was compared."], "structure": {"cell": {"a": 9.578}, "sites": [["Mo", "2a", 0, 0, 0], ["Mo", "8c", 0.1799, 0.1799, 0.1799], ["Re", "24g", 0.091, 0.091, 0.7154], ["Re", "24g", 0.1416, 0.1416, 0.457]], "relaxed_in": "r²SCAN", "before_relaxation": {"source": "a calculated one from the Materials Project", "space_group": "I-43m", "cell": {"a": 9.599}, "sites": [["Mo", "2a", 0, 0, 0], ["Mo", "8c", 0.1797, 0.1797, 0.1797], ["Re", "24g", 0.091, 0.091, 0.7154], ["Re", "24g", 0.1415, 0.1415, 0.4567]]}}, "values": {"formation_energy_eV_per_atom": -0.031, "energy_above_hull_meV_per_atom": 0, "cohesive_energy_eV_per_atom": 7.24, "band_gap_eV": 0.0, "states_at_fermi_level_per_eV_per_atom": 0.94, "unenhanced_sommerfeld_coefficient_mJ_per_K2_per_mol_of_atoms": 2.22, "density_g_per_cm3": 18.71, "volume_Å3_per_atom": 15.15, "magnetic_order": "none", "formation_energy_with_spin_orbit_eV_per_atom": -0.019, "band_gap_with_spin_orbit_eV": 0.0, "states_at_fermi_level_with_spin_orbit_per_eV_per_atom": 0.81, "dimensions_of_bonding": 3, "is_polar": false, "nearest_neighbours_Å": {"Re–Re": 2.46, "Mo–Re": 2.7, "Mo–Mo": 2.99}, "neighbours": {"Mo1": "4 Mo at 2.99 Å and 12 Re at 2.99 Å", "Mo2": "15 Re at 2.70 to 3.23 Å and 1 Mo at 2.99 Å", "Re1": "8 Re at 2.46 to 2.81 Å and 4 Mo (2 at 2.91, 1 at 2.99 and 1 at 3.12 Å) [distorted icosahedron]", "Re2": "11 Re at 2.57 to 2.89 Å and 2 Mo at 2.70 and 3.23 Å"}, "lowest_mixture_of_other_formulas": [{"formula": "Re", "share_of_atoms": 0.828}, {"formula": "Mo", "share_of_atoms": 0.172}], "energy_above_that_mixture_meV_per_atom": -31}, "notes_on_the_results": {"notes": ["The relaxed crystal is itself among the listed phases, one from the Materials Project, and the Materials Project or the COD lists a sample in its space group.", "No lower state came from starting with parallel or opposed spins."]}, "run_times": {"relaxation_and_ground_state": ["The learned potential PET-MAD, first guess at the structure, which DFT may not use (29 atoms): 12 s on 4 vCPUs (Intel Xeon).", "Our DFT code, r²SCAN single point, 4 runs (29 atoms): from 17 s (128 k-points, light settings) to 28 s (108 k-points, light settings) on 4 vCPUs (AMD EPYC), summing to 86 s.", "Our DFT code, r²SCAN single point, 20 runs: from 16 s (29 atoms, 5×5×5 k-mesh, spin-polarised, light settings) to 1.7 min (58 atoms, 64 k-points, spin-polarised, light settings) on 16 vCPUs, summing to 11 min.", "Our DFT code, r²SCAN relaxation (29 atoms, 5×5×5 k-mesh, 5 steps): 24 s on 16 vCPUs (AMD EPYC).", "Our DFT code, r²SCAN single point with band energies (29 atoms, 5×5×5 k-mesh, bands at 29 k-points): 24 s on 16 vCPUs (AMD EPYC).", "Our DFT code, r²SCAN single point with density of states (29 atoms, 4×4×4 k-mesh, 8×8×8 k-mesh for the density of states): 21 s on 16 vCPUs (Intel Xeon).", "Our DFT code, r²SCAN+SOC single point with density of states (29 atoms, 4×4×4 k-mesh, 8×8×8 k-mesh for the density of states): 4.1 min on 16 vCPUs (Intel Xeon).", "Together these used 4.4 vCPU-hours."]}}